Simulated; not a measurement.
{"material": "amorphous Si₀.₇Zr₀.₃O₁.₄₅N₀.₃₆ on InP", "family": "amorphous insulators on silicon, germanium and other cubic channels", "design": {"channel": "InP", "host": "Si", "guest": "Zr", "share": 0.3, "nitrogen": 0.2}, "what": "one periodic stack of amorphous Si₀.₇Zr₀.₃O₁.₄₅N₀.₃₆ and InP(001), with two interfaces", "formula": "In48Zr17N22O91P40Si39", "method": "A stack is periodic, with two abrupt interfaces on InP(001), and has no native oxide, interlayer, hydrogen or fixed charge. Both of the channel's faces end in In. The insulator has just enough extra anions to take the electrons of the faces' cut bonds. The insulator was melted and quenched between the faces by the learned potential PET-MAD, with every mass set to 25 u, under restraints that keep the channel whole, its back bonds free of anions, the anions apart and the film unpolarised. Then r²SCAN relaxed it for up to about eight steps at one k-point, with the channel's inner planes held, and lined up the two sides by the potentials at their atoms. The insulator's edges are medians over 6 cells of the glass alone, which PET-MAD quenched and r²SCAN relaxed. They are from PBE0 with 1/ε∞ of exact exchange, in one snapshot of PET-MAD's zero-point and 300 K vibrations. The channel's edges are HSE06's at r²SCAN's lattice, with the valence edge raised as spin–orbit coupling raises r²SCAN's. The code is our DFT code, but for the channel's lattice and spin–orbit shift and the glass's ε∞, which are VASP's.", "check_against_measurements": {"summary": "This method failed its check, against internal photoemission from one group on 12 channels and photoemission from seven groups on silicon. Between channels, a change in the insulator's conduction edge over the channel's valence edge was 0.68 eV off (root mean square), where 0.5 was allowed and predicting no change gives 0.70. A change of insulator was 0.69 eV off for electrons, against 0.64, and 0.87 for holes, against 0.92. Without silica, both were about twice as far off as predicting no change. Against internal photoemission, the conduction edges of insulators other than silica lay 0.5 eV too low on silicon, on average, and 0.5 eV too high on germanium. Barriers for holes were 0.7 eV too high on average, and Al₂O₃'s and HfO₂'s on silicon 0.9 to 2.3 eV too high. Nine of the alloy channels weren't compared, SiGe among them. The channel's gap, which the barrier for electrons subtracts, is unchecked, as are the density, the permittivity and the bonds.", "properties": {}}, "caveats": ["The potential feels no long-range field, and it sets where the ions near the interface end up, and so the interface's dipole. Melting eight pairs again in r²SCAN moved their mean barriers by up to 0.7 eV, and the standard errors leave that out.", "A stack has a gap if r²SCAN gives it over 0.3 eV at its one k-point. The others are averaged in, and the mean is unsound if they are the majority.", "By our own rule, a cell is partly crystallised if its cations' strongest Bragg peak is over half a perfect crystal's. Glassy ones have 0.15 to 0.4 of it, and some lie between.", "The hybrid's gaps of these glasses can miss those of real films by about 2 eV either way. Silica's is 9.9 eV against a measured 8.9 (Afanas'ev and Stesmans, 2000)."], "this_stack": {"electron_barrier_ev": 3.036, "hole_barrier_ev": 2.124, "r2scan_gap_at_one_k_point_ev": 0.21}, "mean_of_all_stacks": {"electron_barrier_ev": 3.283, "hole_barrier_ev": 1.877, "percent_with_a_gap": 70.0}, "partly_crystallised": false, "strongest_bragg_peak_of_the_cations": 0.169, "mean_atom_of_the_channel_faces": {"bonds_to_insulator_anions": 2.0, "bonds_to_insulator_cations": 0.188, "bonds_along_the_face": 0.0, "share_with_under_four_bonds": 0.125}, "largest_force_left_ev_angstrom": 0.323, "quench_ps": 13.8, "structure_from_learned_potential": {"lattice_angstrom": [[11.81, 0.0, 0.0], [0.0, 11.81, 0.0], [0.0, 0.0, 33.835]], "sites_fractional": [["In", 0.0364, 0.0226, 0.449], ["In", 0.2576, 0.2492, 0.4274], ["In", 0.9974, 0.4817, 0.4438], ["In", 0.2629, 0.7573, 0.4229], ["In", 0.5215, 0.9976, 0.4406], ["In", 0.7871, 0.265, 0.4423], ["In", 0.4831, 0.4767, 0.4314], ["In", 0.7323, 0.7408, 0.4296], ["P", 0.1223, 0.3788, 0.3923], ["P", 0.3958, 0.1207, 0.3941], ["P", 0.1189, 0.8855, 0.3946], ["P", 0.3847, 0.6199, 0.3886], ["P", 0.6392, 0.3706, 0.3967], ["P", 0.8921, 0.1219, 0.3987], ["P", 0.6308, 0.884, 0.389], ["P", 0.8776, 0.6184, 0.3974], ["In", 0.0009, 0.248, 0.3496], ["In", 0.2542, 0.004, 0.35], ["In", 0.9978, 0.7507, 0.3507], ["In", 0.2464, 0.4975, 0.3474], ["In", 0.5075, 0.2526, 0.3491], ["In", 0.7626, 0.0101, 0.3496], ["In", 0.5069, 0.7562, 0.3466], ["In", 0.7512, 0.5019, 0.3496], ["P", 0.125, 0.125, 0.3054], ["P", 0.375, 0.375, 0.3054], ["P", 0.125, 0.625, 0.3054], ["P", 0.375, 0.875, 0.3054], ["P", 0.625, 0.125, 0.3054], ["P", 0.875, 0.375, 0.3054], ["P", 0.625, 0.625, 0.3054], ["P", 0.875, 0.875, 0.3054], ["In", 0.0, 0.0, 0.2618], ["In", 0.25, 0.25, 0.2618], ["In", 0.0, 0.5, 0.2618], ["In", 0.25, 0.75, 0.2618], ["In", 0.5, 0.0, 0.2618], ["In", 0.75, 0.25, 0.2618], ["In", 0.5, 0.5, 0.2618], ["In", 0.75, 0.75, 0.2618], ["P", 0.125, 0.375, 0.2181], ["P", 0.375, 0.125, 0.2181], ["P", 0.125, 0.875, 0.2181], ["P", 0.375, 0.625, 0.2181], ["P", 0.625, 0.375, 0.2181], ["P", 0.875, 0.125, 0.2181], ["P", 0.625, 0.875, 0.2181], ["P", 0.875, 0.625, 0.2181], ["In", 0.0, 0.25, 0.1745], ["In", 0.25, 0.0, 0.1745], ["In", 0.0, 0.75, 0.1745], ["In", 0.25, 0.5, 0.1745], ["In", 0.5, 0.25, 0.1745], ["In", 0.75, 0.0, 0.1745], ["In", 0.5, 0.75, 0.1745], ["In", 0.75, 0.5, 0.1745], ["P", 0.125, 0.125, 0.1309], ["P", 0.375, 0.375, 0.1309], ["P", 0.125, 0.625, 0.1309], ["P", 0.375, 0.875, 0.1309], ["P", 0.625, 0.125, 0.1309], ["P", 0.875, 0.375, 0.1309], ["P", 0.625, 0.625, 0.1309], ["P", 0.875, 0.875, 0.1309], ["In", 0.9937, 0.0093, 0.0901], ["In", 0.2549, 0.2497, 0.0837], ["In", 0.0112, 0.4877, 0.0889], ["In", 0.2591, 0.7458, 0.0894], ["In", 0.4971, 0.0044, 0.0851], ["In", 0.7483, 0.2511, 0.0878], ["In", 0.4988, 0.5011, 0.0866], ["In", 0.7456, 0.7528, 0.0906], ["P", 0.1204, 0.3656, 0.0369], ["P", 0.3811, 0.1281, 0.0358], ["P", 0.1293, 0.8802, 0.0553], ["P", 0.3831, 0.631, 0.0392], ["P", 0.6298, 0.3802, 0.0423], ["P", 0.8728, 0.1306, 0.044], ["P", 0.622, 0.8668, 0.0439], ["P", 0.8863, 0.6306, 0.055], ["In", 0.9825, 0.2331, 0.9875], ["In", 0.2174, 0.0005, 0.0034], ["In", 0.0022, 0.7602, 0.0138], ["In", 0.214, 0.5392, 0.0065], ["In", 0.5305, 0.2481, 0.9931], ["In", 0.7851, 0.959, 0.0105], ["In", 0.5296, 0.7337, 0.9917], ["In", 0.7795, 0.5031, 0.0112], ["N", 0.1795, 0.2993, 0.7728], ["Si", 0.3778, 0.5858, 0.912], ["Si", 0.9, 0.3534, 0.5263], ["Si", 0.7253, 0.4971, 0.5646], ["O", 0.0177, 0.8476, 0.8248], ["O", 0.5901, 0.4826, 0.568], ["Zr", 0.1676, 0.3913, 0.8788], ["O", 0.5041, 0.0843, 0.6033], ["O", 0.2697, 0.7314, 0.489], ["Zr", 0.4382, 0.0671, 0.6564], ["O", 0.4474, 0.4581, 0.6993], ["O", 0.0529, 0.0203, 0.5116], ["Si", 0.7495, 0.6372, 0.9365], ["Si", 0.7721, 0.7221, 0.5576], ["O", 0.9435, 0.0554, 0.8272], ["O", 0.3841, 0.8753, 0.4518], ["O", 0.3926, 0.4539, 0.5335], ["Zr", 0.4295, 0.8067, 0.8497], ["O", 0.461, 0.7976, 0.5216], ["O", 0.8655, 0.875, 0.7253], ["O", 0.2153, 0.4144, 0.6632], ["N", 0.1032, 0.1042, 0.9678], ["O", 0.2927, 0.8342, 0.7428], ["Zr", 0.0885, 0.7661, 0.6542], ["N", 0.4355, 0.1915, 0.6972], ["Si", 0.8039, 0.7592, 0.6434], ["Zr", 0.2003, 0.1276, 0.9192], ["O", 0.1302, 0.7583, 0.8992], ["Si", 0.6914, 0.2864, 0.7294], ["Si", 0.7463, 0.2429, 0.6373], ["O", 0.5212, 0.5995, 0.7556], ["N", 0.7897, 0.5472, 0.608], ["O", 0.7001, 0.6551, 0.9819], ["O", 0.6889, 0.7568, 0.671], ["O", 0.3041, 0.2378, 0.5148], ["O", 0.8081, 0.2758, 0.7564], ["Zr", 0.7018, 0.9048, 0.8936], ["N", 0.0785, 0.9059, 0.6913], ["O", 0.3575, 0.3803, 0.46], ["O", 0.3377, 0.0397, 0.9439], ["Zr", 0.3047, 0.9762, 0.7738], ["O", 0.0946, 0.8141, 0.6003], ["O", 0.7227, 0.2373, 0.6851], ["N", 0.7907, 0.877, 0.8021], ["Zr", 0.4323, 0.3234, 0.8788], ["N", 0.5721, 0.9009, 0.8541], ["Zr", 0.6171, 0.9398, 0.7965], ["N", 0.6468, 0.8185, 0.7428], ["Si", 0.8377, 0.3197, 0.8017], ["Si", 0.1193, 0.488, 0.5453], ["O", 0.1229, 0.6224, 0.5363], ["Si", 0.9028, 0.9206, 0.8304], ["O", 0.1751, 0.4697, 0.5882], ["O", 0.4132, 0.6617, 0.8752], ["O", 0.7536, 0.6019, 0.5347], ["Si", 0.0706, 0.3857, 0.7894], ["O", 0.8052, 0.0562, 0.526], ["Si", 0.6055, 0.8423, 0.6933], ["O", 0.2879, 0.8531, 0.8189], ["O", 0.6639, 0.8048, 0.5515], ["O", 0.7392, 0.9787, 0.9491], ["O", 0.6361, 0.7355, 0.4778], ["N", 0.9303, 0.8901, 0.9817], ["O", 0.2876, 0.6422, 0.9422], ["O", 0.4723, 0.7753, 0.7058], ["O", 0.4765, 0.0162, 0.7594], ["O", 0.1862, 0.4225, 0.51], ["O", 0.4186, 0.4013, 0.7711], ["O", 0.0017, 0.4606, 0.7576], ["Zr", 0.1554, 0.879, 0.8561], ["N", 0.9003, 0.3635, 0.4762], ["Zr", 0.3718, 0.3551, 0.662], ["Si", 0.7937, 0.8047, 0.7575], ["Zr", 0.9212, 0.1852, 0.8659], ["O", 0.8035, 0.8867, 0.6262], ["N", 0.7923, 0.1292, 0.6098], ["Si", 0.1858, 0.1713, 0.62], ["Si", 0.3193, 0.3125, 0.7861], ["N", 0.89, 0.1519, 0.9349], ["O", 0.5394, 0.4565, 0.8771], ["O", 0.777, 0.3824, 0.5463], ["O", 0.8418, 0.5011, 0.6874], ["Si", 0.1856, 0.0037, 0.6887], ["O", 0.5234, 0.3486, 0.9404], ["Si", 0.4701, 0.4185, 0.5718], ["Si", 0.5936, 0.8266, 0.5109], ["O", 0.3178, 0.4712, 0.8978], ["O", 0.9289, 0.4511, 0.9786], ["O", 0.7035, 0.506, 0.9289], ["Zr", 0.0177, 0.8825, 0.5519], ["Si", 0.5735, 0.4676, 0.9226], ["Si", 0.9912, 0.5443, 0.9493], ["O", 0.4833, 0.7957, 0.7906], ["O", 0.1144, 0.4548, 0.8291], ["O", 0.6637, 0.0885, 0.8116], ["O", 0.9247, 0.7271, 0.6637], ["O", 0.6019, 0.1991, 0.7502], ["O", 0.6282, 0.1548, 0.544], ["Si", 0.1336, 0.6919, 0.4953], ["O", 0.8165, 0.453, 0.8024], ["Si", 0.5142, 0.4635, 0.7406], ["Zr", 0.2098, 0.095, 0.5206], ["O", 0.9905, 0.4438, 0.5446], ["Si", 0.8703, 0.4724, 0.6423], ["N", 0.953, 0.0152, 0.586], ["O", 0.5698, 0.9606, 0.6763], ["Si", 0.8642, 0.0113, 0.6257], ["Zr", 0.078, 0.1403, 0.7799], ["Si", 0.7466, 0.118, 0.9362], ["Si", 0.3494, 0.902, 0.938], ["Si", 0.5266, 0.7321, 0.7514], ["O", 0.5415, 0.2169, 0.8578], ["Si", 0.678, 0.0797, 0.5082], ["O", 0.472, 0.8459, 0.9485], ["O", 0.6747, 0.1544, 0.4679], ["O", 0.0676, 0.8081, 0.4983], ["O", 0.4718, 0.2834, 0.5659], ["N", 0.7785, 0.2617, 0.8429], ["O", 0.704, 0.7386, 0.9099], ["O", 0.1436, 0.0998, 0.6585], ["Si", 0.1228, 0.4116, 0.628], ["Zr", 0.9696, 0.9859, 0.9366], ["Si", 0.4755, 0.1544, 0.7429], ["O", 0.3779, 0.1867, 0.7771], ["O", 0.1109, 0.6156, 0.4567], ["Zr", 0.8356, 0.5098, 0.7465], ["O", 0.1866, 0.1048, 0.5787], ["Si", 0.1795, 0.7316, 0.9431], ["O", 0.1008, 0.2792, 0.6177], ["O", 0.8724, 0.9138, 0.8794], ["N", 0.6018, 0.9633, 0.4953], ["Si", 0.3145, 0.3712, 0.5065], ["N", 0.0882, 0.6434, 0.9727], ["O", 0.823, 0.6734, 0.7583], ["N", 0.6505, 0.4216, 0.7375], ["O", 0.6753, 0.1806, 0.9697], ["N", 0.7828, 0.67, 0.6052], ["O", 0.4177, 0.4405, 0.6148], ["O", 0.9796, 0.0594, 0.7427], ["O", 0.8365, 0.3441, 0.6304], ["O", 0.1693, 0.1349, 0.4612], ["O", 0.0819, 0.2409, 0.8868], ["O", 0.8975, 0.0335, 0.6716], ["N", 0.3145, 0.9456, 0.6747], ["Si", 0.3255, 0.816, 0.6968], ["O", 0.0677, 0.4774, 0.9173], ["O", 0.3157, 0.3303, 0.8349], ["O", 0.3166, 0.2028, 0.6318], ["Si", 0.5603, 0.192, 0.5823], ["O", 0.0091, 0.4832, 0.6381], ["O", 0.8871, 0.6265, 0.9344], ["Si", 0.9553, 0.9677, 0.7082], ["O", 0.2936, 0.265, 0.9104], ["O", 0.1026, 0.0013, 0.8939], ["N", 0.7125, 0.0933, 0.8887], ["Si", 0.3531, 0.8434, 0.4977], ["O", 0.9287, 0.2294, 0.5456], ["O", 0.2916, 0.9474, 0.5193], ["N", 0.2359, 0.8498, 0.9641], ["O", 0.3262, 0.8883, 0.8901], ["O", 0.2026, 0.0578, 0.7344], ["Si", 0.8702, 0.1164, 0.5641], ["O", 0.8828, 0.7901, 0.545], ["O", 0.1824, 0.04, 0.8129], ["O", 0.2483, 0.7229, 0.6754], ["N", 0.9791, 0.278, 0.8087], ["O", 0.6239, 0.2686, 0.6167], ["Si", 0.6683, 0.1711, 0.8496], ["O", 0.4901, 0.5694, 0.9412]]}, "structure_after_r2scan": {"lattice_angstrom": [[11.81, 0.0, 0.0], [0.0, 11.81, 0.0], [0.0, 0.0, 33.835]], "sites_fractional": [["In", 0.0338, 0.0078, 0.448], ["In", 0.249, 0.2469, 0.428], ["In", 0.989, 0.4746, 0.4433], ["In", 0.258, 0.7433, 0.4189], ["In", 0.5058, 0.9924, 0.4356], ["In", 0.7662, 0.2645, 0.4378], ["In", 0.4959, 0.4899, 0.4629], ["In", 0.7249, 0.7384, 0.4271], ["P", 0.1169, 0.3771, 0.3914], ["P", 0.3883, 0.1244, 0.3918], ["P", 0.117, 0.8796, 0.3922], ["P", 0.3915, 0.6033, 0.3934], ["P", 0.6249, 0.3806, 0.3974], ["P", 0.8864, 0.1156, 0.3997], ["P", 0.6232, 0.8801, 0.3858], ["P", 0.8711, 0.6148, 0.396], ["In", 0.9956, 0.2436, 0.3507], ["In", 0.2522, 0.0021, 0.35], ["In", 0.993, 0.7458, 0.3507], ["In", 0.2507, 0.4999, 0.3496], ["In", 0.5112, 0.2585, 0.3507], ["In", 0.7599, 0.0082, 0.3497], ["In", 0.4941, 0.743, 0.3483], ["In", 0.7432, 0.4944, 0.3503], ["P", 0.125, 0.125, 0.3054], ["P", 0.375, 0.375, 0.3054], ["P", 0.125, 0.625, 0.3054], ["P", 0.375, 0.875, 0.3054], ["P", 0.625, 0.125, 0.3054], ["P", 0.875, 0.375, 0.3054], ["P", 0.625, 0.625, 0.3054], ["P", 0.875, 0.875, 0.3054], ["In", 0.0, 0.0, 0.2618], ["In", 0.25, 0.25, 0.2618], ["In", 0.0, 0.5, 0.2618], ["In", 0.25, 0.75, 0.2618], ["In", 0.5, 0.0, 0.2618], ["In", 0.75, 0.25, 0.2618], ["In", 0.5, 0.5, 0.2618], ["In", 0.75, 0.75, 0.2618], ["P", 0.125, 0.375, 0.2181], ["P", 0.375, 0.125, 0.2181], ["P", 0.125, 0.875, 0.2181], ["P", 0.375, 0.625, 0.2181], ["P", 0.625, 0.375, 0.2181], ["P", 0.875, 0.125, 0.2181], ["P", 0.625, 0.875, 0.2181], ["P", 0.875, 0.625, 0.2181], ["In", 0.0, 0.25, 0.1745], ["In", 0.25, 0.0, 0.1745], ["In", 0.0, 0.75, 0.1745], ["In", 0.25, 0.5, 0.1745], ["In", 0.5, 0.25, 0.1745], ["In", 0.75, 0.0, 0.1745], ["In", 0.5, 0.75, 0.1745], ["In", 0.75, 0.5, 0.1745], ["P", 0.125, 0.125, 0.1309], ["P", 0.375, 0.375, 0.1309], ["P", 0.125, 0.625, 0.1309], ["P", 0.375, 0.875, 0.1309], ["P", 0.625, 0.125, 0.1309], ["P", 0.875, 0.375, 0.1309], ["P", 0.625, 0.625, 0.1309], ["P", 0.875, 0.875, 0.1309], ["In", 0.9929, 0.0102, 0.0894], ["In", 0.251, 0.2514, 0.0832], ["In", 0.0093, 0.4889, 0.0883], ["In", 0.2564, 0.7488, 0.0887], ["In", 0.4923, 0.0068, 0.0847], ["In", 0.7455, 0.2527, 0.0875], ["In", 0.495, 0.504, 0.0864], ["In", 0.7416, 0.7554, 0.0903], ["P", 0.1129, 0.3632, 0.0351], ["P", 0.3688, 0.1248, 0.0341], ["P", 0.1223, 0.8776, 0.0525], ["P", 0.3749, 0.6312, 0.0374], ["P", 0.6187, 0.3761, 0.0418], ["P", 0.87, 0.1327, 0.0424], ["P", 0.6143, 0.8666, 0.0423], ["P", 0.8776, 0.6273, 0.0539], ["In", 0.9625, 0.2364, 0.9824], ["In", 0.1998, 0.9995, 0.9985], ["In", 0.9913, 0.7568, 0.012], ["In", 0.205, 0.5369, 0.0042], ["In", 0.5158, 0.2445, 0.9925], ["In", 0.7767, 0.9629, 0.0099], ["In", 0.5162, 0.7374, 0.9898], ["In", 0.766, 0.5003, 0.0112], ["N", 0.1469, 0.2924, 0.7708], ["Si", 0.3584, 0.5756, 0.9104], ["Si", 0.8688, 0.3574, 0.523], ["Si", 0.6904, 0.4956, 0.5607], ["O", 0.984, 0.8383, 0.8255], ["O", 0.5554, 0.4777, 0.5656], ["Zr", 0.1446, 0.3852, 0.8758], ["O", 0.441, 0.0611, 0.5926], ["O", 0.2469, 0.7353, 0.4866], ["Zr", 0.4129, 0.0629, 0.6514], ["O", 0.4085, 0.4505, 0.6976], ["O", 0.0301, 0.0249, 0.5107], ["Si", 0.7294, 0.6302, 0.9358], ["Si", 0.749, 0.7203, 0.5533], ["O", 0.9146, 0.0472, 0.8237], ["O", 0.367, 0.8732, 0.4476], ["O", 0.3468, 0.4534, 0.5377], ["Zr", 0.402, 0.7959, 0.8459], ["O", 0.4439, 0.7934, 0.5163], ["O", 0.8361, 0.8667, 0.7205], ["O", 0.1735, 0.4002, 0.6588], ["N", 0.0789, 0.1026, 0.9634], ["O", 0.2642, 0.8282, 0.739], ["Zr", 0.0601, 0.7629, 0.6513], ["N", 0.401, 0.1825, 0.6953], ["Si", 0.7785, 0.7537, 0.6395], ["Zr", 0.1754, 0.1185, 0.9146], ["O", 0.1142, 0.7447, 0.8969], ["Si", 0.6557, 0.2741, 0.7284], ["Si", 0.6954, 0.2253, 0.6364], ["O", 0.4892, 0.5928, 0.7512], ["N", 0.7547, 0.5445, 0.604], ["O", 0.6804, 0.6453, 0.9812], ["O", 0.6597, 0.7503, 0.6656], ["O", 0.2419, 0.2486, 0.5261], ["O", 0.7723, 0.263, 0.7553], ["Zr", 0.6606, 0.9008, 0.8948], ["N", 0.051, 0.9032, 0.6884], ["O", 0.3251, 0.3663, 0.4661], ["O", 0.3142, 0.0341, 0.9412], ["Zr", 0.2745, 0.9664, 0.7717], ["O", 0.0619, 0.8143, 0.5982], ["O", 0.6872, 0.2207, 0.6847], ["N", 0.7633, 0.8687, 0.797], ["Zr", 0.4074, 0.3164, 0.8758], ["N", 0.5456, 0.8879, 0.8505], ["Zr", 0.5905, 0.931, 0.7935], ["N", 0.6189, 0.8098, 0.7381], ["Si", 0.8024, 0.3083, 0.8004], ["Si", 0.0775, 0.5028, 0.5433], ["O", 0.0872, 0.6368, 0.5328], ["Si", 0.8689, 0.9133, 0.8279], ["O", 0.1266, 0.4796, 0.587], ["O", 0.3905, 0.6546, 0.8741], ["O", 0.7189, 0.6012, 0.5311], ["Si", 0.0374, 0.3776, 0.7874], ["O", 0.7834, 0.064, 0.5222], ["Si", 0.5775, 0.8351, 0.6887], ["O", 0.2573, 0.8417, 0.816], ["O", 0.6438, 0.8075, 0.548], ["O", 0.7372, 0.9785, 0.9476], ["O", 0.6217, 0.7365, 0.4737], ["N", 0.9184, 0.8858, 0.9796], ["O", 0.2698, 0.6299, 0.9415], ["O", 0.4438, 0.7706, 0.7015], ["O", 0.4441, 0.0077, 0.7572], ["O", 0.1449, 0.438, 0.5077], ["O", 0.3861, 0.3935, 0.7691], ["O", 0.9669, 0.451, 0.7554], ["Zr", 0.1264, 0.8664, 0.854], ["N", 0.8819, 0.3591, 0.4731], ["Zr", 0.3327, 0.3439, 0.6616], ["Si", 0.7654, 0.7961, 0.753], ["Zr", 0.9003, 0.1791, 0.8623], ["O", 0.7792, 0.8815, 0.6224], ["N", 0.7629, 0.1265, 0.6079], ["Si", 0.1601, 0.1583, 0.6167], ["Si", 0.2867, 0.3048, 0.7841], ["N", 0.8632, 0.1548, 0.9279], ["O", 0.5188, 0.4456, 0.8745], ["O", 0.7407, 0.3838, 0.5395], ["O", 0.8039, 0.4912, 0.6844], ["Si", 0.1577, 0.0019, 0.6865], ["O", 0.5082, 0.3367, 0.9377], ["Si", 0.4376, 0.4097, 0.5708], ["Si", 0.5762, 0.8261, 0.5067], ["O", 0.296, 0.4636, 0.8947], ["O", 0.9124, 0.4399, 0.9768], ["O", 0.6839, 0.5, 0.9259], ["Zr", 0.9906, 0.8839, 0.5489], ["Si", 0.5551, 0.4571, 0.92], ["Si", 0.9738, 0.537, 0.9483], ["O", 0.4555, 0.7877, 0.7868], ["O", 0.0821, 0.4468, 0.827], ["O", 0.6414, 0.0742, 0.812], ["O", 0.8974, 0.7214, 0.6613], ["O", 0.5669, 0.1882, 0.7501], ["O", 0.5984, 0.1373, 0.5437], ["Si", 0.1096, 0.7012, 0.4909], ["O", 0.7786, 0.4413, 0.7998], ["Si", 0.48, 0.455, 0.7379], ["Zr", 0.1866, 0.0902, 0.5216], ["O", 0.9485, 0.4594, 0.5409], ["Si", 0.8204, 0.459, 0.6385], ["N", 0.9224, 0.0152, 0.5823], ["O", 0.5422, 0.954, 0.6715], ["Si", 0.8356, 0.008, 0.6225], ["Zr", 0.0479, 0.1289, 0.7774], ["Si", 0.7212, 0.1168, 0.9346], ["Si", 0.3319, 0.897, 0.9341], ["Si", 0.498, 0.7253, 0.7472], ["O", 0.5082, 0.2115, 0.8499], ["Si", 0.6547, 0.0798, 0.5049], ["O", 0.4603, 0.8474, 0.9432], ["O", 0.6503, 0.1613, 0.4665], ["O", 0.0447, 0.8201, 0.4917], ["O", 0.4487, 0.2772, 0.5599], ["N", 0.7496, 0.2471, 0.8425], ["O", 0.6824, 0.7343, 0.9108], ["O", 0.1152, 0.1032, 0.6584], ["Si", 0.0826, 0.3969, 0.623], ["Zr", 0.937, 0.9827, 0.9338], ["Si", 0.4406, 0.1456, 0.7409], ["O", 0.3433, 0.1782, 0.7752], ["O", 0.0903, 0.6215, 0.4529], ["Zr", 0.8007, 0.4986, 0.7436], ["O", 0.1611, 0.0721, 0.5803], ["Si", 0.1628, 0.7223, 0.9411], ["O", 0.08, 0.2668, 0.6073], ["O", 0.8284, 0.9146, 0.8756], ["N", 0.585, 0.9616, 0.4902], ["Si", 0.2681, 0.373, 0.5096], ["N", 0.0713, 0.6358, 0.9709], ["O", 0.7924, 0.6639, 0.7538], ["N", 0.6153, 0.41, 0.7345], ["O", 0.6628, 0.1731, 0.9724], ["N", 0.7655, 0.6677, 0.6003], ["O", 0.3914, 0.4214, 0.615], ["O", 0.9478, 0.0516, 0.7402], ["O", 0.7532, 0.3446, 0.6258], ["O", 0.1666, 0.1226, 0.46], ["O", 0.062, 0.2323, 0.8813], ["O", 0.8693, 0.0283, 0.6684], ["N", 0.2869, 0.9454, 0.6719], ["Si", 0.2976, 0.814, 0.6929], ["O", 0.0473, 0.4695, 0.9157], ["O", 0.2854, 0.324, 0.8328], ["O", 0.2895, 0.1949, 0.6283], ["Si", 0.5126, 0.1686, 0.5779], ["O", 0.9572, 0.4418, 0.6335], ["O", 0.8673, 0.6181, 0.9345], ["Si", 0.926, 0.9614, 0.7048], ["O", 0.2694, 0.2562, 0.9075], ["O", 0.07, 0.9897, 0.8916], ["N", 0.6538, 0.0873, 0.8921], ["Si", 0.3356, 0.8439, 0.4937], ["O", 0.898, 0.2386, 0.5463], ["O", 0.2776, 0.9486, 0.5155], ["N", 0.2221, 0.8406, 0.9609], ["O", 0.3045, 0.886, 0.8863], ["O", 0.1726, 0.0509, 0.733], ["Si", 0.8417, 0.1209, 0.562], ["O", 0.8599, 0.786, 0.5383], ["O", 0.1504, 0.0292, 0.8107], ["O", 0.2224, 0.7214, 0.6706], ["N", 0.9463, 0.2707, 0.8063], ["O", 0.5625, 0.2156, 0.6212], ["Si", 0.6355, 0.1601, 0.8494], ["O", 0.4705, 0.5566, 0.9388]]}, "definitions": "The barrier for holes is the channel's valence edge less the insulator's, and that for electrons is the insulator's conduction edge less the channel's. By our own rule, the glass's valence edge passes over one filled level for every 20 anions, which in oxides usually puts it 0.2 to 0.7 eV under the highest, and with nitrogen can put it further. Its conduction edge passes over up to as many empty levels that are spread over fewer than ten atoms.", "run_times": ["r²SCAN and HSE06 on the channel's crystal in our DFT code (8 atoms): 28 s on 16 vCPUs (AMD EPYC).", "melt, quench and vibrations of the glass with PET-MAD, 6 runs (113 atoms): 938 to 1,040 s each on 4 vCPUs (Intel Xeon).", "r²SCAN relaxation of the glass in our DFT code, 6 runs (113 atoms): 189 to 367 s each on 16 vCPUs (AMD EPYC).", "levels of the glass in our DFT code, once with HSE06 and twice with dielectric-dependent PBE0, 6 runs (113 atoms): 261 to 456 s each on 16 vCPUs (AMD EPYC, Intel Xeon).", "melt and quench of the insulator on the channel with PET-MAD, 10 runs (257 atoms): 576 to 1,178 s each on 16 vCPUs (AMD EPYC, Intel Xeon).", "r²SCAN relaxation of the stack in our DFT code, 10 runs (257 atoms): 259 to 619 s each on 16 vCPUs (AMD EPYC, Intel Xeon)."]}